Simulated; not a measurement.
{"formula": "Ti3WGa2", "space_group": "P4/mmm", "property": "electric field gradients and quadrupole couplings", "method": {"name": "r²SCAN", "program": "dft", "known_error": "In our tests on 74 crystals, none a known magnet or with a U, 83 quadrupole couplings lay typically 10% from the measured ones, but small ones can be far off, and in four salts with nearly degenerate d orbitals Fe's Mössbauer splittings were mostly 1.6 to 3 times too large."}, "notes": ["The gradients are for atoms at rest. Vzz is the tensor's principal value of largest size. A coupling is the size of eQVzz/h, for the isotope's tabulated quadrupole moment Q (Stone, IAEA, INDC(NDS)-0833, 2021). A site's number counts its element's sites in the structure's order.", "Spin–orbit coupling is left out, which can move the gradients at and beside W. In our tests it moved some heavy elements' by next to nothing, and Bi's in Bi₂Se₃ by over half.", "We haven't compared a gradient at W with measurement, so the known error doesn't cover it.", "The gradients are those of the magnetic state, whose order, uneven filling of the orbitals or slight distortion can give a site a gradient or an asymmetry that the structure's symmetry forbids. Where it makes a site's atoms differ, the largest is given. An NQR line leaves out the hyperfine field of that order, which would split it.", "The remaining notes are on the crystal's structure and ground state.", "r²SCAN can give a metal moments that are too large, or that the real one lacks, and can choose the wrong order."], "caution": "Some of these results are doubtful; see the notes after them.", "structure": {"cell": {"a": 3.242, "c": 9.009}, "sites": [["Ti", "1a", 0, 0, 0], ["Ti", "2g", 0, 0, 0.3365], ["W", "1d", 0.5, 0.5, 0.5], ["Ga", "2h", 0.5, 0.5, 0.1746]], "relaxed_in": "r²SCAN", "starting_structure": "a calculated one from the Alexandria database"}, "values": {"sites": {"Ti1": {"Vzz_1e21_V_per_m2": -2.58, "asymmetry": 0.0, "isotope": "49Ti", "quadrupole_coupling_size_MHz": 15.4, "highest_NQR_line_MHz": 3.3}, "Ti2": {"Vzz_1e21_V_per_m2": 0.41, "asymmetry": 0.0, "isotope": "49Ti", "quadrupole_coupling_size_MHz": 2.47, "highest_NQR_line_MHz": 0.529}, "W": {"Vzz_1e21_V_per_m2": 14.9, "asymmetry": 0.0}, "Ga": {"Vzz_1e21_V_per_m2": -2.77, "asymmetry": 0.0, "Vzz_axis": "along c (towards a neighbouring W)", "isotope": "69Ga", "quadrupole_coupling_size_MHz": 11.4, "highest_NQR_line_MHz": 5.72}}}, "ground_state": {"method": "r²SCAN", "program": "dft", "energy_above_hull_meV_per_atom": 42, "magnetic_order": "ferromagnetic", "kind_of_order_is_decided_in_this_method": false}, "notes_on_the_results": {"notes": ["By Löwdin's projections, Ga's p orbital along the axis of Vzz holds 0.92 electrons, and the two across it 0.85 each on average. These counts move charge from anions to cations, so they compare only between sites with like neighbours, and to about 0.03 electron. In our tests an imbalance of under 0.2 electron followed the gradient poorly.", "At Ti1, Ti2 and W, a coarser mesh of k-points may change the gradient by up to a quarter, or by 0.04 × 10²¹ V/m² where it is small.", "The remaining notes are on the crystal's structure and ground state.", "The magnetic order is undecided, since the lowest states are too close to rank with confidence."]}, "run_times": {"this_property": ["r²SCAN single point with electric field gradients, 2 runs (6 atoms, spin-polarised): 20 s (1,960 k-points) and 36 s (4,056 k-points) on 16 vCPUs (AMD EPYC).", "r²SCAN single point (6 atoms, 1,024 k-points, spin-polarised): 50 s on 4 vCPUs (AMD EPYC).", "Together these used 18 vCPU-minutes."]}}